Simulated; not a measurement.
{"series": "Knocking N off bare AlN(10-10), from atom 90", "what_changes": "the kick's angle from the normal, at one azimuth", "about": "These values are gathered from the members' own records, and the series may have further members that aren't given here. A pair of members is compared in the methods that have both. The methods disagree on it if two put it in opposite orders, each by more than any stated margin, and it's otherwise too close to tell if one is within that margin. Signs are counted likewise. A percentage is null where the mean size is within the margin. Agreement between methods doesn't show that they're right.", "quantities": [{"quantity": "the least kick that takes it off, in eV", "methods_and_checks": ["Molecular dynamics in r²SCAN in VASP, on few k-points, with each threshold found to within 3%. Where surfaces are compared, each has one site, chosen for its few bonds to the host, and beside a foreign atom if any is. It needn't be the easiest site. A group's atoms all get the same velocity, and the threshold for a recoil of just one of them could be quite different. A sample was searched again in other functionals. Three thresholds in r²SCAN were checked against electron-beam damage. A threshold's largest part is the energy to free an atom, which was checked by 24 elements' cohesive energies, without zero-point or spin–orbit terms. In r²SCAN those are a mean of 0.36 eV (6%) off, and the differences between elements 0.51 eV (25%), of which 94% have the right sign. The three thresholds meet the marks that were set beforehand, and those differences miss theirs, of 20%. Neither check has a surface of this sort, so it's unchecked."], "members": [{"member": "0°", "note": "After a weaker kick it comes back while moving fast sideways, and might then bounce off.", "r²SCAN": 10.8}, {"member": "25°", "r²SCAN": 10.0}, {"member": "50°", "r²SCAN": 10.3}]}, {"quantity": "the frozen removal energy, in eV", "methods_and_checks": ["In VASP, on few k-points. The energy to take the kicked atoms far away with every atom frozen, theirs and the slab's, as single points on the r²SCAN structure. The slab and the free atoms are each neutral, and each the lowest that a few starting spins led to. The other methods start from r²SCAN's electronic states, and only rVV10 has long-range dispersion. Nothing relaxes, so it's more than a desorption energy. It can't be measured."], "members": [{"member": "0°", "r²SCAN": 8.98, "r²SCAN+rVV10": 9.05, "PBEsol": 9.28, "RPBE": 8.42, "HSE06": 8.84}, {"member": "25°", "r²SCAN": 8.98, "r²SCAN+rVV10": 9.05, "PBEsol": 9.28, "RPBE": 8.42, "HSE06": 8.84}, {"member": "50°", "r²SCAN": 8.98, "r²SCAN+rVV10": 9.05, "PBEsol": 9.28, "RPBE": 8.42, "HSE06": 8.84}], "agreement": {"margin": 0.1, "all methods": {"on_each_member's_sign": {"agree": 3, "disagree": 0}, "on_each_pair's_order": {"agree": 0, "disagree": 0, "too_close_to_tell": 3}}, "r²SCAN+rVV10 against r²SCAN": {"on_each_member's_sign": {"agree": 3, "disagree": 0}, "on_each_pair's_order": {"agree": 0, "disagree": 0, "too_close_to_tell": 3}, "mean_difference": 0.07, "mean_absolute_difference_as_percent_of_the_mean_size": 0.8, "mean_absolute_difference_in_changes_between_members_as_percent_of_their_mean_size": null}, "PBEsol against r²SCAN": {"on_each_member's_sign": {"agree": 3, "disagree": 0}, "on_each_pair's_order": {"agree": 0, "disagree": 0, "too_close_to_tell": 3}, "mean_difference": 0.3, "mean_absolute_difference_as_percent_of_the_mean_size": 3.3, "mean_absolute_difference_in_changes_between_members_as_percent_of_their_mean_size": null}, "RPBE against r²SCAN": {"on_each_member's_sign": {"agree": 3, "disagree": 0}, "on_each_pair's_order": {"agree": 0, "disagree": 0, "too_close_to_tell": 3}, "mean_difference": -0.56, "mean_absolute_difference_as_percent_of_the_mean_size": 6.2, "mean_absolute_difference_in_changes_between_members_as_percent_of_their_mean_size": null}, "HSE06 against r²SCAN": {"on_each_member's_sign": {"agree": 3, "disagree": 0}, "on_each_pair's_order": {"agree": 0, "disagree": 0, "too_close_to_tell": 3}, "mean_difference": -0.14, "mean_absolute_difference_as_percent_of_the_mean_size": 1.6, "mean_absolute_difference_in_changes_between_members_as_percent_of_their_mean_size": null}}}]}